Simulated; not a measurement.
{"compound": "Ba(C11H14F6NO3)2", "formula": "C22H28BaF12N2O6", "g_per_mol": 781.8, "ligands_with_charges_guessed_from_their_bond_lengths": {"C11H14F6NO3": "CCOCCOCCN=C(C=C([O-])C(F)(F)F)C(F)(F)F, bound by 1 N and 3 O"}, "crystal": "The start is a measured structure (at 203 K, Deborah A. Neumayer et al., 1998, doi:10.1021/ic980208+; COD 4327690). As it's used here, it's in P2_1 and is made of molecules, with 4 C22H28BaF12N2O6 in a primitive cell.", "method": "Plane-wave PAW DFT in VASP 6.6.1, at 520 eV, without spin–orbit coupling. rev-vdW-DF2 relaxed the crystal, with its cell and in its starting symmetry unless a mode at Γ proved clearly unstable, and the free molecule. r²SCAN-D4, r²SCAN+rVV10 and, in all but the dearest crystals, PBE0-D4 are single points on those structures. The compound is taken to stay this crystal and to evaporate whole: melting, other crystal forms, the loss of a ligand and decomposition weren't calculated, so a value doesn't show that it can be sublimed. Each molecule is in a cube that keeps it over 9 Å from its images, with a dipole correction. The crystal's k-mesh is 2×1×1 for its energies, in a primitive cell of 11.8×14.5×16.7 Å, and repeats over at least 10.5 Å for its relaxation. PBE0's exact exchange is cut off at 7 Å in both phases. No larger or smaller molecule was tried in the vapour. Its vibrations weren't calculated, so it has no vapour pressure, and the crystal's stability is untested.", "known_errors": ["In a check against measurements, rev-vdW-DF2 met our marks for enthalpies and temperatures, but missed our mark for changes between like compounds. They're mostly halides, carbonyls, cyclopentadienyls and β-diketonates, with no amide or alkoxide. Some vibrations, single points and gases' shapes were redone after its first scores.", "On 69 measured crystals the enthalpy's mean error was 13% in rev-vdW-DF2, 13% in r²SCAN-D4, 19% in r²SCAN+rVV10 and 11% in PBE0-D4, with biases of +8%, +3%, +17% and +3%. Part of that is the measurements', as two of one compound differ by 13% on average, in the 39 that have several. In rev-vdW-DF2 the change between 92 like pairs was off by 14 kJ/mol (81% of its mean size), with the right sign in 40 of the 53 changes of 10 kJ/mol or more.", "On 29, the kelvins at which a measured pressure is reached were off by 8%, 12%, 8% and 12%, in that order of methods, and the pressures by a mean 1.0, 1.6, 1.0 and 1.7 powers of ten. For the 16 metal-organics, hypothetical packings included, log10 of the calculated pressure over the measured one averaged +1.2, +1.9, +0.1 and +2.4, and 9 M(acac)3's entropies of sublimation were 12 to 20% too high, which r²SCAN+rVV10's high enthalpies offset.", "Hypothetical packings were off by 24% in 25 enthalpies and 15% in 6 temperatures, in rev-vdW-DF2. The worst temperature, ZrBr4's, was off by -44%.", "A second DFT program, our DFT code, repeated 44 early crystals' static energies on the same structures. It differed by a mean 1.5% in r²SCAN+rVV10, but was always lower in rev-vdW-DF2: by 4 to 7% for compounds with carbon, and by up to 18% for halides.", "In small crystals, 680 eV (six tested) or finer grids (five) moved the static energies by 0.6% at most. Another 3 Å on the least vacuum and the mesh's least repeat (eleven) moved them by up to 0.3%, or 2% in SbI3. A larger cell for the vibrations moved six crystals' entropies by up to 1.6%, and their lowest optical modes by up to 7%, but in 39 whose first cell had forces of over 0.04 eV/Å it moved the entropy by up to 6%, and in 17 of those a low mode by 10 to 58%. ", "For a random 30 early molecules of over 35 atoms, a longer search of the gas's shapes, from another seed, gained at most 0.6 kJ/mol (0.3% of the static energy). "], "spin": {"net_unpaired_electrons": "0", "about": "No other spin of the crystal's own molecule was calculated."}, "sublimation": [{"change": "Ba(C11H14F6NO3)2, crystal → Ba(C11H14F6NO3)2, gas", "static_energy_kJ_per_mol": {"rev-vdW-DF2": 187.3, "r²SCAN-D4": 173.0, "r²SCAN+rVV10": 209.7, "PBE0-D4": 153.7, "range": "56.0 kJ/mol, 31% of their mean size"}, "enthalpy_at_298_K_kJ_per_mol_guessed_as_2RT_less": {"rev-vdW-DF2": 182.3, "r²SCAN-D4": 168.0, "r²SCAN+rVV10": 204.7, "PBE0-D4": 148.8, "range": "55.9 kJ/mol, 32% of their mean size"}}], "parts_of_the_first_static_energy_kJ_per_mol": {"parting_the_rigid_molecules_in_rev-vdW-DF2": 205.9, "their_relaxing_in_the_gas_in_rev-vdW-DF2": -18.6, "the_D4_term_of_r²SCAN-D4": 100.6, "the_D4_term_of_PBE0-D4": 161.9}, "in_rev-vdW-DF2": {"mean_bonds_Å": {"measured": {"Ba–O": 2.775, "Ba–N": 2.987}, "relaxed_crystal": {"Ba–O": 2.772, "Ba–N": 2.955}, "gas": {"Ba–O": 2.781, "Ba–N": 2.939}}, "crystal": {"density_g_per_cm3": 1.817, "short_contacts_between_molecules_Å": {"C···H": 2.54, "F···H": 2.25, "F···F": 2.63, "Ba···C": 4.06}, "space_group": "P2_1", "hall_symbol": "P 2yb", "cell_Å_and_degrees": [11.753, 14.542, 16.719, 90.0, 90.557, 90.0], "fractional_sites": "Ba 0.9037 0.5598 0.5811; Ba 0.4016 0.5284 0.9318; F 0.3777 0.4785 0.4575; F 0.3081 0.3934 0.5539; F 0.3445 0.5396 0.5750; F 0.6995 0.2658 0.4974; F 0.6505 0.1949 0.6076; F 0.5597 0.3199 0.5699; F 0.1666 0.5537 0.2587; F 0.0003 0.6197 0.2593; F 0.0143 0.4690 0.2458; F 0.8362 0.2329 0.8334; F 0.0088 0.2887 0.8328; F 0.8684 0.3678 0.8857; F 0.3621 0.8955 0.7559; F 0.5215 0.8274 0.7919; F 0.4194 0.7726 0.6918; F 0.4007 0.5260 0.2471; F 0.3932 0.6739 0.2202; F 0.5474 0.6144 0.2742; F 0.0353 0.8400 0.8594; F 0.9693 0.7023 0.8813; F 0.0210 0.7912 0.9821; F 0.8660 0.4969 0.0202; F 0.8562 0.6464 0.0431; F 0.8433 0.5474 0.1412; O 0.1096 0.4965 0.5537; O 0.7627 0.4208 0.5856; O 0.7082 0.6824 0.6139; O 0.0280 0.7281 0.5684; O 0.7301 0.5900 0.4675; O 0.0510 0.6158 0.7055; O 0.4004 0.6695 0.8331; O 0.4242 0.5787 0.0814; O 0.4184 0.3535 0.0076; O 0.3621 0.4109 0.7960; O 0.2169 0.4612 0.0177; O 0.5730 0.4961 0.8197; N 0.9492 0.5283 0.4108; N 0.9210 0.4399 0.7266; N 0.1950 0.6451 0.9376; N 0.6383 0.5624 0.9772; C 0.1575 0.5204 0.4153; C 0.7976 0.3106 0.6904; C 0.1782 0.5013 0.4955; C 0.7496 0.3432 0.6198; C 0.0491 0.5314 0.3771; C 0.8735 0.3605 0.7419; C 0.3025 0.4789 0.5191; C 0.6655 0.2798 0.5748; C 0.0583 0.5439 0.2856; C 0.8962 0.3118 0.8229; C 0.7968 0.7685 0.7217; C 0.9417 0.7706 0.4422; C 0.8448 0.5328 0.3617; C 0.9935 0.4860 0.7860; C 0.7263 0.7739 0.6457; C 0.0004 0.8052 0.5172; C 0.7391 0.5158 0.4106; C 0.0924 0.5365 0.7483; C 0.6195 0.6831 0.5534; C 0.0973 0.7550 0.6356; C 0.6220 0.5945 0.5069; C 0.1440 0.6698 0.6749; C 0.2471 0.7764 0.8545; C 0.6207 0.5718 0.1231; C 0.3500 0.7464 0.8241; C 0.5041 0.5810 0.1330; C 0.1712 0.7229 0.9022; C 0.6809 0.5633 0.0498; C 0.4121 0.8116 0.7665; C 0.4626 0.5985 0.2190; C 0.0502 0.7646 0.9066; C 0.8109 0.5624 0.0639; C 0.6039 0.3164 0.9543; C 0.2434 0.2853 0.7384; C 0.1072 0.5966 0.9830; C 0.7140 0.5590 0.9078; C 0.4952 0.2789 0.9891; C 0.3036 0.3251 0.8113; C 0.1557 0.5387 0.0503; C 0.6509 0.5716 0.8290; C 0.3162 0.3200 0.0439; C 0.4531 0.4017 0.7392; C 0.2523 0.3991 0.0802; C 0.5235 0.4884 0.7409; H 0.2316 0.5239 0.3770; H 0.7716 0.2426 0.7099; H 0.8190 0.8385 0.7417; H 0.8770 0.7306 0.7131; H 0.7491 0.7347 0.7698; H 0.9230 0.8296 0.4030; H 0.8602 0.7363 0.4552; H 0.9969 0.7223 0.4099; H 0.8360 0.6012 0.3337; H 0.8453 0.4817 0.3127; H 0.0307 0.4398 0.8316; H 0.9416 0.5372 0.8185; H 0.6429 0.8060 0.6575; H 0.7693 0.8159 0.5997; H 0.0804 0.8412 0.5025; H 0.9463 0.8539 0.5505; H 0.6637 0.5161 0.3707; H 0.7423 0.4494 0.4429; H 0.1517 0.5597 0.7961; H 0.1396 0.4915 0.7067; H 0.6333 0.7417 0.5124; H 0.5357 0.6918 0.5820; H 0.0466 0.7965 0.6780; H 0.1695 0.7973 0.6149; H 0.6112 0.5336 0.5458; H 0.5523 0.5951 0.4619; H 0.1924 0.6285 0.6316; H 0.2008 0.6896 0.7249; H 0.2182 0.8442 0.8360; H 0.6718 0.5734 0.1775; H 0.6625 0.2590 0.9428; H 0.6455 0.3642 0.9965; H 0.5888 0.3524 0.8972; H 0.1927 0.2255 0.7570; H 0.3035 0.2622 0.6925; H 0.1849 0.3359 0.7114; H 0.0586 0.5508 0.9423; H 0.0455 0.6433 0.0106; H 0.7572 0.4919 0.9052; H 0.7811 0.6124 0.9111; H 0.4520 0.2313 0.9472; H 0.5124 0.2408 0.0451; H 0.3656 0.2750 0.8360; H 0.2417 0.3415 0.8584; H 0.0847 0.5124 0.0866; H 0.2137 0.5790 0.0891; H 0.6033 0.6372 0.8257; H 0.7131 0.5700 0.7796; H 0.3386 0.2707 0.0919; H 0.2631 0.2837 0.9988; H 0.4186 0.3911 0.6784; H 0.5066 0.3417 0.7556; H 0.1763 0.3726 0.1112; H 0.3067 0.4361 0.1239; H 0.5917 0.4832 0.6959; H 0.4708 0.5498 0.7275"}, "gas": {"Ba(C11H14F6NO3)2": {"search": "The learned potential OrbMol-v2 relaxed 24 shaken starts, with any groups turned, and no other isomer tried. DFT relaxed the shape that it has in the crystal's start, and the potential's lowest. They ended within 0.3 kJ/mol.", "ligand_atoms_at_bonding_distance": "Ba has 2 N and 6 O", "dipole_D": 11.62, "structure_Å": "Ba 0.239 -0.522 0.129; F 1.359 2.730 3.954; F -0.577 3.634 4.463; F 0.409 4.148 2.572; F -2.853 0.777 -3.852; F -1.463 0.771 -5.550; F -1.964 -1.111 -4.533; F -3.953 0.972 4.577; F -4.081 -1.044 3.762; F -4.960 0.657 2.665; F 3.289 2.986 -3.487; F 4.152 0.970 -3.742; F 2.743 1.755 -5.208; O 0.166 1.522 1.704; O -0.866 -0.010 -2.140; O 0.834 -3.043 -1.251; O 1.389 -1.809 2.498; O -1.765 -2.479 -0.315; O 2.894 0.004 0.947; N -2.293 -0.290 1.594; N 2.027 0.871 -1.749; C -1.737 1.491 3.181; C 0.656 0.884 -3.779; C -0.519 1.942 2.690; C -0.551 0.383 -3.308; C -2.554 0.455 2.640; C 1.847 1.105 -3.025; C 0.147 3.120 3.430; C -1.699 0.226 -4.324; C -3.880 0.268 3.416; C 2.998 1.701 -3.873; C 3.207 -2.672 -1.282; C -0.470 -3.295 2.834; C -3.270 -1.279 1.127; C 3.310 1.185 -1.111; C 2.107 -3.709 -1.335; C 1.002 -3.062 3.093; C -2.997 -1.725 -0.294; C 3.188 1.306 0.394; C -0.265 -3.939 -1.461; C 2.728 -1.433 2.846; C -1.541 -3.144 -1.567; C 2.987 -0.024 2.379; H -2.122 2.009 4.053; H 0.687 1.150 -4.830; H 4.187 -3.163 -1.383; H 3.202 -2.119 -0.331; H 3.095 -1.949 -2.104; H -0.786 -4.236 3.309; H -0.690 -3.368 1.758; H -1.070 -2.475 3.256; H -3.248 -2.176 1.774; H -4.305 -0.896 1.147; H 3.746 2.133 -1.467; H 4.048 0.391 -1.330; H 2.146 -4.277 -2.285; H 2.193 -4.438 -0.504; H 1.208 -3.014 4.179; H 1.624 -3.874 2.666; H -3.821 -2.382 -0.631; H -2.917 -0.870 -0.991; H 4.153 1.657 0.807; H 2.395 2.018 0.690; H -0.322 -4.666 -0.625; H -0.113 -4.502 -2.402; H 3.448 -2.139 2.384; H 2.855 -1.476 3.945; H -1.475 -2.401 -2.382; H -2.381 -3.833 -1.779; H 2.255 0.677 2.818; H 4.004 0.281 2.693"}}}, "run_times": ["r²SCAN single point on a molecule, to choose its spin, in VASP (71 atoms): 138 s on 32 vCPUs (AMD EPYC).", "rev-vdW-DF2 relaxation of a crystal and its cell in VASP (284 atoms): 3,907 s on 32 vCPUs (AMD EPYC).", "single points on a crystal, up to r²SCAN+rVV10, in VASP (284 atoms): 1,415 s on 32 vCPUs (AMD EPYC).", "single points on a crystal, up to PBE0, in VASP (284 atoms): 8,871 s on 32 vCPUs (AMD EPYC).", "rev-vdW-DF2 single point on a molecule in its crystal's shape, in VASP, 2 runs (71 atoms): 150 to 229 s each on 32 vCPUs (AMD EPYC, Intel Xeon).", "a search of a molecule's shapes, with the learned potential OrbMol-v2 (71 atoms): 172 s on 8 vCPUs (AMD EPYC).", "rev-vdW-DF2 relaxation of a molecule in VASP, 2 runs (71 atoms): 2,534 to 2,936 s each on 32 vCPUs (AMD EPYC).", "single points on a molecule, up to r²SCAN+rVV10, in VASP (71 atoms): 576 s on 32 vCPUs (AMD EPYC).", "single points on a molecule, up to PBE0, in VASP (71 atoms): 1,634 s on 32 vCPUs (AMD EPYC)."]}